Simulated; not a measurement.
{"formula": "Mg6Bi2PN", "space_group": "Fm-3m", "property": "Bader charges", "method": {"name": "r²SCAN, with Bader's analysis of the density", "program": "our DFT code", "known_error": "In our tests on over 100 crystals, our DFT code's and VASP's mean charges of an element differed by 0.01 e in the median, and by about 0.3 e at most, in perchlorates, where our DFT code's match a calculation with all the electrons."}, "notes": ["A Bader charge is not an oxidation state: in a salt it's usually smaller, and in an alloy it also counts how the atoms share the space.", "Our own script averages the atoms' charges, and gives any maximum of the density on a bond between two like atoms of a non-metal or metalloid to those atoms.", "The values leave out spin–orbit coupling.", "The remaining notes are on the crystal's structure and ground state.", "The ground state's two gaps alone don't show whether spin–orbit coupling has inverted the bands.", "Without spin–orbit coupling, the gap in r²SCAN of a compound of Pb, Bi or Po can be far wider than the real one, as it is in PbTe and Bi₂Te₃.", "With spin–orbit coupling a gap in r²SCAN is usually too narrow, unless the bands are inverted, so it needn't be nearer the real one than the gap without."], "structure": {"cell": {"a": 9.273}, "sites": [["Mg", "24e", 0.27, 0, 0], ["Bi", "8c", 0.25, 0.25, 0.25], ["P", "4a", 0, 0, 0], ["N", "4b", 0.5, 0.5, 0.5]], "relaxed_in": "r²SCAN", "starting_structure": "a calculated one from the Materials Project"}, "values": {"mean_charges_e": {"Mg": 1.63, "Bi": -2.26, "P": -2.54, "N": -2.7}, "mean_basin_volumes_Å3": {"Mg": 6.5, "Bi": 51.5, "P": 35.3, "N": 22.2}}, "ground_state": {"method": "r²SCAN", "program": "our DFT code", "energy_above_hull_meV_per_atom": 35, "magnetic_order": "none"}, "run_times": {"this_property": ["Our DFT code, r²SCAN single point with Bader charges (10 atoms, 6×6×6 k-mesh): 9 s on 4 vCPUs (AMD EPYC)."]}}